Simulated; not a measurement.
{"formula": "K2PbO3", "space_group": "P6_3/mcm", "property": "phonon spectrum", "method": {"name": "harmonic phonons by finite displacements in r²SCAN", "program": "The DFT code for the forces and phonopy 4.13 for the interpolation, with our own scripts for the force constants and sums", "known_error": "In our tests of r²SCAN on insulators without moments, the highest optical frequency at Γ, without any longitudinal shift, was typically 1.3% from the measured one (91 crystals) and the entropy at 298 K 1.2% (62), with nine in ten within about 6 and 4%, but one soft polar mode was 30% too low."}, "notes": ["The force constants are from frozen waves at 4 distinct wavevectors, on a superlattice that is at least 12 Å across.", "The LO–TO splitting is from Born charges and ε∞ found by perturbation theory with r²SCAN.", "The sums over the modes are given whether or not the crystal survives to each temperature, and leave out anharmonicity and thermal expansion.", "An instability between the calculated wavevectors could be missed, as could a weak one to a uniform strain.", "The Debye temperature is that of a Debye spectrum with the same mean frequency, and can lie far from the usual one, which rests on the sound waves.", "The dispersion's lines are in the reciprocal axes of the conventional cell, and run from Γ up to the wave that doubles the primitive cell. A point with * is interpolated, which is least sure for the lowest branches, and can make a real mode imaginary. At ζ = 0 the longitudinal modes have their shift for that direction.", "The vibrations are calculated without spin–orbit coupling, which can shift them with such heavy atoms.", "The remaining notes are on the crystal's structure and ground state.", "The measured crystal that matches it was made under high pressure, and may be only metastable at normal pressure.", "The gap in r²SCAN is typically 20 to 30% too narrow, by our tests."], "caution": "The crystal's structure or ground state is in some doubt; see the notes after the results.", "structure": {"cell": {"a": 6.014, "c": 12.405}, "sites": [["K", "2b", 0, 0, 0], ["K", "6g", 0.3113, 0, 0.25], ["Pb", "4d", "1/3", "2/3", 0], ["O", "12k", 0.3867, 0, 0.6001]], "relaxed_in": "r²SCAN", "starting_structure": "a measured one from the Crystallography Open Database"}, "values": {"has_imaginary_modes": false, "highest_frequency_cm-1": 482, "optical_frequencies_at_gamma_cm-1": [36, 36, 81, 90, 90, 90, 98, 102, 102, 103, 121, 133, 133, 134, 140, 144, 144, 146, 146, 151, 151, 167, 167, 171, 171, 178, 180, 184, 189, 189, 194, 198, 198, 254, 254, 261, 261, 279, 279, 283, 283, 291, 292, 303, 303, 318, 318, 319, 322, 322, 328, 332, 332, 363, 363, 363, 375, 375, 387, 388, 435, 435, 441, 441, 454, 454, 469, 477, 482], "frequencies_at_zone_boundary_cm-1": {"A": [24, 24, 24, 24, 57, 57, 93, 93, 96, 96, 96, 96, 114, 114, 136, 136, 136, 136, 137, 137, 151, 151, 151, 151, 168, 168, 168, 168, 178, 178, 193, 193, 193, 193, 204, 204, 258, 258, 258, 258, 281, 281, 281, 281, 292, 292, 312, 312, 312, 312, 324, 324, 325, 325, 325, 325, 370, 370, 370, 370, 388, 388, 438, 438, 438, 438, 454, 454, 471, 471, 480, 480], "M": [53, 71, 74, 75, 75, 82, 95, 96, 97, 102, 105, 107, 114, 117, 117, 121, 121, 123, 130, 132, 136, 138, 142, 144, 148, 158, 158, 165, 168, 171, 178, 182, 183, 198, 210, 216, 258, 268, 276, 278, 289, 293, 294, 296, 297, 299, 308, 314, 316, 318, 321, 332, 333, 342, 349, 367, 369, 375, 378, 396, 402, 403, 417, 423, 435, 443, 448, 451, 462, 467, 468, 470], "L": [63, 63, 73, 73, 78, 78, 96, 96, 100, 100, 104, 104, 115, 115, 121, 121, 126, 126, 133, 133, 135, 135, 144, 144, 151, 151, 156, 156, 172, 172, 182, 182, 192, 192, 213, 213, 263, 263, 277, 277, 292, 292, 295, 295, 296, 296, 311, 311, 316, 316, 334, 334, 339, 339, 346, 346, 382, 382, 384, 384, 394, 394, 432, 432, 434, 434, 448, 448, 466, 466, 468, 468]}, "dispersion_cm-1": {"(ζ, 0, 0)": {"ζ = 0": [0, 0, 0, 36, 36, 81, 89, 89, 90, 98, 102, 103, 103, 121, 133, 133, 134, 140, 144, 144, 146, 146, 151, 153, 167, 167, 171, 171, 178, 180, 184, 189, 189, 194, 198, 198, 254, 254, 261, 261, 279, 279, 283, 291, 292, 303, 303, 318, 318, 319, 322, 322, 328, 331, 332, 363, 363, 363, 372, 375, 387, 388, 435, 435, 441, 441, 454, 454, 468, 469, 477, 482], "ζ = 1/4*": [28, 42, 54, 74, 75, 76, 86, 90, 93, 95, 105, 105, 116, 118, 118, 124, 129, 132, 138, 143, 145, 145, 146, 149, 154, 154, 156, 167, 169, 176, 178, 185, 198, 199, 202, 207, 255, 264, 265, 273, 280, 284, 298, 298, 302, 309, 310, 312, 315, 322, 322, 324, 343, 344, 347, 349, 351, 362, 377, 385, 388, 399, 431, 434, 435, 438, 457, 458, 461, 462, 474, 474], "ζ = 1/2": [53, 71, 74, 75, 75, 82, 95, 96, 97, 102, 105, 107, 114, 117, 117, 121, 121, 123, 130, 132, 136, 138, 142, 144, 148, 158, 158, 165, 168, 171, 178, 182, 183, 198, 210, 216, 258, 268, 276, 278, 289, 293, 294, 296, 297, 299, 308, 314, 316, 318, 321, 332, 333, 342, 349, 367, 369, 375, 378, 396, 402, 403, 417, 423, 435, 443, 448, 451, 462, 467, 468, 470]}, "(ζ, ζ, 0)": {"ζ = 0": [0, 0, 0, 36, 36, 81, 89, 89, 90, 98, 102, 103, 103, 121, 133, 133, 134, 140, 144, 144, 146, 146, 151, 153, 167, 167, 171, 171, 178, 180, 184, 189, 189, 194, 198, 198, 254, 254, 261, 261, 279, 279, 283, 291, 292, 303, 303, 318, 318, 319, 322, 322, 328, 331, 332, 363, 363, 363, 372, 375, 387, 388, 435, 435, 441, 441, 454, 454, 468, 469, 477, 482], "ζ = 1/3*": [66, 66, 78, 78, 80, 84, 93, 93, 93, 94, 102, 102, 110, 111, 111, 111, 124, 124, 126, 126, 135, 155, 155, 156, 156, 158, 160, 160, 161, 178, 178, 190, 194, 194, 202, 202, 250, 260, 281, 281, 285, 285, 294, 301, 305, 305, 307, 307, 325, 326, 326, 328, 328, 352, 352, 363, 369, 369, 379, 404, 406, 406, 415, 415, 436, 440, 440, 455, 465, 465, 469, 469], "ζ = 1/2": [53, 71, 74, 75, 75, 82, 95, 96, 97, 102, 105, 107, 114, 117, 117, 121, 121, 123, 130, 132, 136, 138, 142, 144, 148, 158, 158, 165, 168, 171, 178, 182, 183, 198, 210, 216, 258, 268, 276, 278, 289, 293, 294, 296, 297, 299, 308, 314, 316, 318, 321, 332, 333, 342, 349, 367, 369, 375, 378, 396, 402, 403, 417, 423, 435, 443, 448, 451, 462, 467, 468, 470]}, "(0, 0, ζ)": {"ζ = 0": [0, 0, 0, 36, 36, 81, 89, 89, 90, 98, 102, 102, 112, 121, 133, 133, 134, 140, 144, 144, 146, 146, 151, 151, 167, 167, 171, 171, 178, 180, 184, 189, 189, 198, 198, 217, 254, 254, 261, 261, 279, 279, 283, 283, 291, 292, 303, 303, 318, 318, 319, 322, 322, 328, 332, 332, 363, 363, 375, 375, 387, 388, 435, 435, 441, 441, 454, 454, 469, 473, 477, 482], "ζ = 1/4*": [13, 13, 30, 33, 33, 75, 91, 92, 92, 96, 100, 100, 113, 118, 134, 134, 135, 139, 140, 140, 149, 149, 151, 151, 167, 167, 170, 170, 177, 180, 190, 190, 192, 197, 197, 213, 255, 255, 260, 260, 280, 280, 282, 282, 291, 292, 306, 306, 318, 318, 320, 321, 321, 327, 330, 330, 365, 365, 374, 374, 387, 388, 436, 436, 440, 440, 454, 454, 470, 472, 478, 481], "ζ = 1/2": [24, 24, 24, 24, 57, 57, 93, 93, 96, 96, 96, 96, 114, 114, 136, 136, 136, 136, 137, 137, 151, 151, 151, 151, 168, 168, 168, 168, 178, 178, 193, 193, 193, 193, 204, 204, 258, 258, 258, 258, 281, 281, 281, 281, 292, 292, 312, 312, 312, 312, 324, 324, 325, 325, 325, 325, 370, 370, 370, 370, 388, 388, 438, 438, 438, 438, 454, 454, 471, 471, 480, 480]}}, "density_of_states": {"bin_width_cm-1": 25, "percent_of_modes": [0, 1, 4, 8, 9, 10, 8, 6, 3, 0, 4, 7, 9, 7, 3, 6, 1, 6, 7, 0]}, "mean_frequency_cm-1": 245, "mean_frequency_by_element_cm-1": {"K": 154, "Pb": 125, "O": 345}, "debye_temperature_of_the_mean_frequency_K": 469, "widest_gap_cm-1": 33, "branch_groups": [{"branches": 36, "range_cm-1": [0, 217], "kinetic_energy_percent": {"K": 63, "Pb": 31}}, {"branches": 36, "range_cm-1": [250, 482], "kinetic_energy_percent": {"O": 93}}], "zero_point_energy_meV_per_atom": 45.5, "vibrational_free_energy_meV_per_atom": {"50 K": 45, "100 K": 43, "200 K": 29, "298 K": 6, "600 K": -106, "1000 K": -311}, "vibrational_entropy_J_per_K_mol_atoms": {"50 K": 2.3, "100 K": 7.9, "200 K": 18.5, "298 K": 26.7, "600 K": 42.8, "1000 K": 55.3}, "isochoric_heat_capacity_J_per_K_mol_atoms": {"50 K": 4.9, "100 K": 11.5, "200 K": 18.9, "298 K": 21.8, "600 K": 24.1, "1000 K": 24.6}, "isochoric_specific_heat_at_298_K_J_per_g_K": 0.392, "mean_on_site_force_constant_N_per_m": {"K": 61, "Pb": 271, "O": 120}, "rms_displacement_along_one_axis_at_298_K_Å": {"K": 0.11, "Pb": 0.077, "O": 0.094}, "rms_displacement_along_one_axis_at_0_K_Å": {"K": 0.056, "Pb": 0.03, "O": 0.06}, "rms_displacement_by_axis_at_298_K_Å": {"K": {"c": 0.112, "perpendicular to c": 0.11}, "Pb": {"c": 0.087, "perpendicular to c": 0.071}, "O": {"c": 0.095, "perpendicular to c": 0.094}}}, "ground_state": {"method": "r²SCAN", "program": "dft", "energy_above_hull_meV_per_atom": 0, "magnetic_order": "none"}, "notes_on_the_results": {"notes": ["The optical frequencies at Γ are without the shift of the longitudinal modes, which takes none above the highest.", "The zone's boundary is listed only where a wave doubles the cell. The softest mode there has 68% of its kinetic energy on Pb, 18% on K and 14% on O, and moves the atoms mostly perpendicular to c.", "The remaining notes are on the crystal's structure and ground state.", "Learned potentials relaxed some other structures of this formula and put them higher, and DFT didn't calculate them, so one may still be lower."]}, "run_times": {"this_property": ["r²SCAN single point (24 atoms, 144 k-points): 29 s on 4 vCPUs (AMD EPYC).", "r²SCAN single point, 36 runs: from 24 s (24 atoms, 144 k-points) to 70 s (48 atoms, 72 k-points) on 16 vCPUs (AMD EPYC), summing to 29 min.", "r²SCAN DFPT permittivity and Born charges with their ground state (24 atoms, 75 k-points, further k-points of its own for the field's response): 25 s on 16 vCPUs (AMD EPYC).", "phonopy, phonon spectrum and thermal properties from given force constants (24 atoms): 5 s on 4 vCPUs (AMD EPYC).", "phonopy, phonon density of states from given force constants (24 atoms): 2 s on 4 vCPUs (AMD EPYC).", "phonopy, phonon dispersion from given force constants (24 atoms): 2 s on 4 vCPUs (AMD EPYC).", "Together these used 8.0 vCPU-hours."]}}